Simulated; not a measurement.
{"formula": "La2Pt8Sb", "space_group": "Amm2", "property": "Mössbauer parameters", "of": {"nucleus": "121Sb"}, "method": {"name": "r²SCAN", "program": "dft", "known_error": "In our tests its isomer shifts missed 16 measured ones by 0.5 mm/s on average, and its quadrupole couplings missed 83 measured ones of various elements, three of them Sb's, by 10% in the median."}, "notes": ["The parameters are for atoms at rest. Velocities are for the γ ray of 37.13 keV. The coupling is eQVzz, for the ground level's tabulated quadrupole moment Q of −543 mb (Stone, IAEA, INDC(NDS)-0833, 2021).", "The isomer shift is against InSb, from the density at the nucleus by a straight line that is fitted to the measured shifts of 16 sites. In our tests that line put InSb itself at +0.47 mm/s, and not at zero. How well it ranks similar crystals hasn't been tested.", "Spin–orbit coupling is left out, which can move the gradients at and beside Pt and Sb. In our tests it moved some heavy elements' by next to nothing, and Bi's in Bi₂Se₃ by over half."], "structure": {"cell": {"a": 4.325, "b": 18.066, "c": 5.603}, "sites": [["La", "4d", 0, 0.1289, 0], ["Pt", "2a", 0, 0, 0.447], ["Pt", "2b", 0.5, 0, 0.1474], ["Pt", "4d", 0, 0.2042, 0.4848], ["Pt", "4e", 0.5, 0.118, 0.462], ["Pt", "4e", 0.5, 0.2487, 0.7306], ["Sb", "2b", 0.5, 0, 0.7097]], "relaxed_in": "r²SCAN", "starting_structure": "a calculated one from the Open Quantum Materials Database"}, "values": {"sites": {"Sb": {"isomer_shift_mm_per_s": 2.6, "quadrupole_coupling_mm_per_s": -3.1, "Vzz_1e21_V_per_m2": 7.08, "asymmetry": 0.55, "Vzz_axis": "along a"}}}, "ground_state": {"method": "r²SCAN", "program": "dft", "energy_above_hull_meV_per_atom": 6, "magnetic_order": "none"}, "notes_on_the_results": {"notes": ["By Löwdin's projections, Sb's valence shell holds 1.52 s and 3.42 p electrons, of which the p orbital along the axis of Vzz holds 1.14 electrons, and the two across it 1.14 each on average. These counts move charge from anions to cations, so they compare only between sites with like neighbours, and to about 0.03 electron. In our tests an imbalance of under 0.2 electron followed the gradient poorly. In a few test crystals an s electron was worth about −19 mm/s of shift, and a p electron +1."]}, "run_times": {"this_property": ["r²SCAN single point with electric field gradients (11 atoms, 864 k-points): 30 s on 16 vCPUs (AMD EPYC).", "r²SCAN single point with electric field gradients (11 atoms, 384 k-points): 47 s on 4 vCPUs (AMD EPYC).", "r²SCAN single point (11 atoms, 384 k-points): 59 s on 4 vCPUs (AMD EPYC).", "Together these used 15 vCPU-minutes."]}}